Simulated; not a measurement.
{"formula": "Mg2Mn3O8", "space_group": "C2/m", "property": "lattice thermal conductivity", "of": {"temperature_K": 300}, "method": {"name": "the phonons' Boltzmann equation with three-phonon, four-phonon and isotope scattering but none by spins, and wave-like tunnelling between branches, on forces from r²SCAN+U", "program": "The DFT code, phono3py 4.13 and FourPhonon 1.3, with our own scripts for the force constants", "known_error": "In our test of r²SCAN near 300 K on 44 crystals that are bonded in three dimensions, it lay typically 13% above single crystals' measured values and 50% above polycrystals', and one in ten was off by a factor of 2. None of those was a metal or a magnet, or held hydrogen."}, "notes": ["The conductivity is a mean over directions, for the perfect lattice as it is at 0 K, whether or not that survives to this temperature.", "The force constants were fitted to the forces in 54 randomly displaced supercells, with Born charges found by perturbation theory with PBEsol+U, on the crystal as relaxed in that, with a U of 3.9 eV on Mn.", "The strongest bonds set the cubic forces' share, which says little of a loosely held atom.", "The carriers' medians are weighted by the heat that each mode carries, and that of the free path needn't be the product of the other two. These medians follow whichever modes still carry the heat, so more scattering can raise them.", "The carriers' speed along a direction is only its part that way, and the figures that name no direction are of the mean.", "Branches are counted from the lowest at each wavevector.", "The phonons' mesh has 630 wavevectors, and a listed mode's share of the heat is that of all its equivalent wavevectors together. The modes nearest Γ also stand for the longer waves that the mesh misses, so their shares, and those of the lowest frequencies, depend on the mesh.", "Tunnelling between branches is in the conductivity, and is left out of the shares of the heat and of the medians.", "The crystal is taken as perfectly ordered, and any mixing of its elements on one kind of site, as in a solid solution, would usually lower the conductivity, and greatly if their masses differ widely.", "An element's sites are numbered in the order in which the structure lists them.", "The heat capacity and the diffusivity too are the vibrations' alone.", "Wavevectors q are in the reciprocal axes of the conventional cell.", "The remaining notes are on the crystal's structure and ground state.", "In our tests on oxides, the gap in r²SCAN with a U missed measured ones by 0.5 eV on average, and was about as often too wide as too narrow.", "r²SCAN+U can choose the wrong magnetic order, or give one to a crystal that really has none."], "caution": "Some of these results are doubtful; see the notes after them.", "structure": {"cell": {"a": 10.092, "b": 5.678, "c": 4.829, "beta": 107.95}, "sites": [["Mg", "4i", 0.279, 0, 0.8577], ["Mn", "2a", 0, 0, 0], ["Mn", "4h", 0, 0.2604, 0.5], ["O", "4i", 0.1036, 0, 0.4016], ["O", "4i", 0.3932, 0, 0.5777], ["O", "8j", 0.1133, 0.2268, 0.8921]], "relaxed_in": "r²SCAN+U (U = 1.7 eV on Mn)", "starting_structure": "a calculated one from the Materials Project"}, "values": {"conductivity_W_per_m_K": 18, "conductivity_by_axis_W_per_m_K": {"a": 13, "b": 19, "c": 23}, "principal_conductivities_W_per_m_K": [12, 19, 24], "isotopically_pure_conductivity_W_per_m_K": 18, "conductivity_in_100_nm_grains_W_per_m_K": 11, "conductivity_by_axis_within_one_100_nm_grain_W_per_m_K": {"a": 7.5, "b": 12, "c": 14}, "frequency_below_which_heat_is_carried_in_100_nm_grains_cm-1": {"50%": 125, "90%": 267}, "percent_of_heat_by_the_lowest_three_branches_in_100_nm_grains": 75, "lattice_thermal_diffusivity_mm2_per_s": 6.3, "isochoric_heat_capacity_MJ_per_m3_K": 2.89, "heat_carriers": {"median_free_path_nm": 49, "median_speed_km_per_s": 4.7, "median_lifetime_ps": 9.6, "percent_of_heat_capacity_that_carries_half_the_heat": 1.1}, "heat_carriers_along_the_best_direction": {"median_speed_km_per_s": 4.1, "median_lifetime_ps": 9.7, "percent_of_heat_capacity_that_carries_half_the_heat": 0.51}, "heat_carriers_along_the_worst_direction": {"median_speed_km_per_s": 4.2, "median_lifetime_ps": 10, "percent_of_heat_capacity_that_carries_half_the_heat": 0.32}, "frequency_below_which_heat_is_carried_cm-1": {"50%": 97, "90%": 222}, "percent_of_heat_by_frequency_cm-1": {"0 to 50": 11, "50 to 100": 41, "100 to 150": 24, "150 to 200": 11, "200 to 250": 5, "250 to 300": 2, "over 300": 5}, "percent_of_heat_by_branch": {"1": 17, "2": 40, "3": 28, "4": 4, "5": 1, "6": 2, "7 to 39": 9}, "modes_that_carry_the_most_heat": [{"branch": 3, "at": "q = (0, 0, 1/9)", "equivalent_wavevectors": 2, "frequency_cm-1": 63, "speed_km_per_s": 8.4, "lifetime_ps": 33, "percent_of_heat": 2.5}, {"branch": 3, "at": "q = (1/5, 0, 0)", "equivalent_wavevectors": 2, "frequency_cm-1": 55, "speed_km_per_s": 7.8, "lifetime_ps": 46, "percent_of_heat": 2.5}, {"branch": 3, "at": "q = (0, 1/7, 0)", "equivalent_wavevectors": 2, "frequency_cm-1": 71, "speed_km_per_s": 8.3, "lifetime_ps": 30, "percent_of_heat": 2.4}, {"branch": 2, "at": "q = (0, 1/7, 1/9)", "equivalent_wavevectors": 4, "frequency_cm-1": 56, "speed_km_per_s": 4.8, "lifetime_ps": 55, "percent_of_heat": 2.4}, {"branch": 2, "at": "q = (1/5, 1/7, 0)", "equivalent_wavevectors": 4, "frequency_cm-1": 53, "speed_km_per_s": 5.3, "lifetime_ps": 46, "percent_of_heat": 2.4}, {"branch": 2, "at": "q = (1/5, 0, −1/9)", "equivalent_wavevectors": 2, "frequency_cm-1": 38, "speed_km_per_s": 4.6, "lifetime_ps": 100, "percent_of_heat": 2.3}, {"branch": 3, "at": "q = (1/5, 1/7, −1/9)", "equivalent_wavevectors": 4, "frequency_cm-1": 98, "speed_km_per_s": 8.0, "lifetime_ps": 19, "percent_of_heat": 2.2}, {"branch": 2, "at": "q = (0, 1/7, 0)", "equivalent_wavevectors": 2, "frequency_cm-1": 42, "speed_km_per_s": 4.9, "lifetime_ps": 69, "percent_of_heat": 2.0}], "heat_capacity_weighted_anharmonic_linewidth_percent_of_frequency": 1.1, "cubic_forces_at_classical_thermal_displacements_percent_of_harmonic": 13, "four_phonon_percent_of_heat_carrying_phonons_scattering": 6, "tunnelling_percent_of_conductivity": 2}, "ground_state": {"method": "r²SCAN+U", "program": "dft", "energy_above_hull_meV_per_atom": 6, "magnetic_order": "antiferromagnetic"}, "notes_on_the_results": {"notes": ["The direction of the lowest principal value lies 4° from the normal to b and c.", "The forces are those of the antiferromagnetic state that was calculated, at 0 K. Its spins then have less symmetry than the crystal, so the fit averages the force constants over their domains, and misses the harmonic forces by 0.5%. Heat that the spins carry is left out, and so is their scattering of phonons. That scattering would lower the lattice's part, above all where the spins are disordered. In our test at 300 K, MnF₂, MnO and MnTe, and NiO and Fe₂O₃ with a U, came out at 0.7 to 1.4 times their measured conductivities, but Cr₂O₃ at 3.4 times.", "The conductivity would be 8% higher without four-phonon scattering, and 3% lower in the relaxation-time approximation.", "Our own correction for the longest sound waves, which phono3py's mesh samples poorly, gives 13% of the conductivity.", "The grains' walls are taken to scatter every phonon. The conductivity in grains includes 0.41 W/(m K) of tunnelling, which was calculated again with the walls' scattering added to the modes' widths. The values by axis within one grain include tunnelling.", "By the fitted force constants, the lowest optical mode at Γ is 230 cm⁻¹, with 61% of its kinetic energy on Mn (61% on Mn2), 20% on Mg and 19% on O (11% on O3); and the lowest mode of the waves that double the cell, at the zone-boundary point q = (1, 0, 0), is 15 cm⁻¹, moving the atoms mostly along c, with 51% of its kinetic energy on Mn (35% on Mn2 and 16% on Mn1) and 40% on O (18% on O3 and 13% on O1). Under 40 cm⁻¹ the fit can be off by tens of cm⁻¹, and can hide a weak instability. A mode can be low because its atoms are heavy, so these shares needn't show which atom is held most loosely.", "In its harmonic spectrum, by frozen waves, a mode at Γ or on the zone's boundary is too soft, beside the calculation's noise, to be sure of its frequency or that it's real.", "The remaining notes are on the crystal's structure and ground state.", "The crystal lies 6 meV per atom above another structure of this formula, one built by analogy with a form of Ca₂Pt₃O₈, in space group R-3m."]}, "run_times": {"this_property": ["Drawing of randomly displaced supercells: 3 s on 4 vCPUs (AMD EPYC).", "r²SCAN+U single point, 58 runs (spin-polarised): from 9 s (78 atoms, 4 k-points) to 85 s (130 atoms, 8 k-points) on 16 vCPUs (AMD EPYC), summing to 33 min.", "PBEsol+U single point (26 atoms, 32 k-points, spin-polarised): 22 s on 4 vCPUs (AMD EPYC).", "PBEsol+U single point (26 atoms, 160 k-points, spin-polarised): 29 s on 16 vCPUs (AMD EPYC).", "PBEsol+U relaxation (26 atoms, 32 k-points, spin-polarised, 6 steps): 11 s on 16 vCPUs (AMD EPYC).", "PBEsol+U single point with band energies, 3 runs (26 atoms, 160 k-points, spin-polarised): from 19 s (bands at 15 k-points) to 41 s (bands at 142 k-points) on 16 vCPUs (AMD EPYC), summing to 87 s.", "PBEsol+U DFPT permittivity and Born charges with their ground state (26 atoms, 60 k-points, further k-points of its own for the field's response, spin-polarised): 1.9 min on 16 vCPUs (AMD EPYC).", "phono3py and FourPhonon, phonon Boltzmann transport with three-phonon scattering and randomly sampled four-phonon processes, after a fit of force constants to given forces (13 atoms, 630 three-phonon q-points): 7.9 min on 16 vCPUs (Intel Xeon).", "Together these used 12 vCPU-hours."]}}